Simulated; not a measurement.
{"material": "amorphous SiO₂/largely crystalline HfO₂ with an oxide layer of 75% Mg and 25% Zr", "family": "dipole layers between amorphous silica and largely crystalline hafnia", "design": {"dopant": "Zr", "codopant": "Mg", "share": 75}, "added_cations_1e14_per_cm2": {"Mg": 5.44, "Zr": 1.81}, "method": "Learned potentials made this structure. NEP89 quenched the two films, and PET-MAD relaxed them, and then, with every mass set to 25 u, melted the middle of the stack at 5000 K, held it at 3200 K for 4.5 ps, cooled it to 1400 K in 9 ps and then to 100 K, and relaxed it. r²SCAN at 500 eV (PAW, Γ point, dipole correction) then relaxed it for up to 12 steps, towards 0.12 eV/Å. Atoms tagged 0 stayed where the potentials put them, and those tagged 2 moved as one body. The undoped stacks' and crystalline oxides' values were calculated beforehand in the DFT code, with the same PAW files. A threshold shift is the vacuum step of a blank, which is the same stack with a layer of HfO₂, less this stack's.", "check_against_measurements": "This method missed its check: for six elements, differences between mean shifts were 0.32 V off, where 0.25 was allowed and predicting no change gives 0.44. That supports a large change's direction, and not its size. The other quantities are unchecked. No measured shift was compared for Zr.", "limits": "There is no silicon channel, gate metal or fixed charge, and the layer was put at the interface by hand. The potentials have no explicit long-range electrostatics. PET-MAD's energies favour large dipoles more than r²SCAN's do, so it probably exaggerates differences between layers. The slab's free faces can set its gap. The melt's height is fixed by an assumed volume for each oxide, which the added thickness mostly repeats.", "note": "This is one small glass. Its step scatters from glass to glass by 0.6 to 1.2 V, depending on the layer, so only the mean of many is a prediction. A state's shares are as the DFT code divides it among the atoms, and another division would give other shares.", "zero_of_the_shifts": "The blank only adds HfO₂ to HfO₂, which should shift nothing, yet its vacuum step lies 0.26 ± 0.05 V from that of the stack with no layer, for an unknown cause. So the zero of these shifts is unsure by about that much, and those from the blank were mostly more negative than the measured ones. This layer's mean shift is negative from the blank and positive from the stack with no layer, so the calculation doesn't show which way it moves a threshold.", "threshold_shift_of_all_cells_V": {"mean": -0.155, "standard_error": 0.074, "cells": 128, "mean_from_the_stack_with_no_layer": 0.11}, "r2SCAN": {"vacuum_step_hafnia_less_silica_eV": -1.201, "slab_gap_eV": 4.246, "highest_filled_state_shares": {"Si": 0.04, "O": 0.95, "Hf": 0.0, "Mg": 0.02, "Zr": 0.0}, "lowest_empty_state_shares": {"Si": 0.01, "O": 0.36, "Hf": 0.32, "Mg": 0.0, "Zr": 0.31}, "threshold_shift_V": -0.339, "largest_force_left_eV_per_angstrom": 0.105, "dopants": {"Mg": {"effective_coordination_number": 4.15, "oxygen_bond_angstrom": 2.025, "share_of_its_oxygens_on_Si": 0.48, "share_of_its_oxygens_on_Hf": 0.62}, "Zr": {"effective_coordination_number": 4.4, "oxygen_bond_angstrom": 2.035, "share_of_its_oxygens_on_Si": 0.44, "share_of_its_oxygens_on_Hf": 0.56}}, "Si_O_Si_bridges": 40, "oxygens_on_one_Si": 16, "O_O_bonds": 0}, "structure_from_the_learned_potentials": {"cell_angstrom": [10.5, 10.5, 29.0], "elements": "Si O Si O O O O Si Si Si O Si Si O O O O O Si O O O Si Si O O Si O O Si Si O Si O O O O O Si O O Si O O O O O Si Si O O O O Si Si O O O O O O Si Si O O O O Si O Si O O O Hf Hf O Hf Hf O Hf Hf O O O O O O O O O Hf Hf Hf O O O O O O O Hf Hf Hf Hf O O O O Hf O O O Hf O O Hf O O O O O Hf O O O O O Hf O O O O Hf O Hf Hf Hf Hf O O O O O Hf Mg O Mg Mg Mg O O O O O Mg O O Zr O O Mg Zr", "tags": "111110010000110110011101010101100001001110000101001011000001110010111011222111211211211111222111121211121212111112122212112122121112111112111221111111111111111111", "positions_angstrom": [[6.331, 6.934, 9.783], [7.917, 4.851, 15.652], [1.584, 4.251, 10.804], [4.392, 1.695, 12.967], [7.542, 0.765, 10.257], [4.228, 0.771, 6.23], [3.615, 0.023, 8.584], [0.201, 6.748, 10.392], [8.544, 1.323, 6.346], [1.654, 8.799, 6.85], [7.317, 7.693, 6.327], [6.32, 3.353, 6.382], [8.07, 6.681, 11.99], [7.27, 3.258, 10.152], [10.498, 6.438, 8.771], [6.866, 6.091, 11.041], [9.282, 7.229, 11.071], [3.289, 8.769, 6.681], [4.272, 9.977, 7.199], [6.435, 8.512, 10.239], [0.624, 0.687, 12.573], [8.338, 5.488, 13.011], [1.027, 1.058, 6.061], [5.846, 2.9, 9.451], [3.034, 5.487, 8.247], [5.024, 1.744, 10.316], [7.544, 6.204, 6.969], [1.434, 7.68, 10.739], [8.376, 9.32, 8.21], [4.593, 0.824, 11.609], [7.965, 2.141, 11.097], [3.107, 3.1, 7.356], [0.102, 6.146, 7.191], [7.594, 2.522, 5.797], [7.888, 10.376, 5.93], [9.602, 2.178, 11.155], [9.104, 5.886, 6.662], [1.35, 9.315, 8.392], [3.332, 8.299, 15.572], [9.844, 10.378, 10.068], [0.379, 5.269, 11.089], [2.081, 4.222, 7.891], [1.308, 1.248, 7.666], [0.946, 4.78, 6.884], [2.177, 1.953, 5.283], [1.558, 3.015, 11.792], [8.712, 1.345, 7.99], [6.104, 8.721, 11.846], [7.343, 9.203, 6.93], [6.665, 4.953, 6.389], [5.912, 10.331, 12.134], [1.139, 9.95, 5.803], [3.403, 10.24, 11.571], [3.914, 5.404, 9.589], [8.544, 0.18, 9.114], [5.803, 9.532, 7.322], [6.145, 2.661, 7.86], [0.892, 7.412, 6.541], [7.179, 6.339, 8.548], [7.346, 2.352, 12.581], [1.46, 3.693, 9.279], [0.196, 0.913, 11.011], [2.012, 0.276, 8.778], [4.918, 3.121, 5.545], [2.996, 5.121, 10.891], [10.025, 1.533, 5.701], [1.593, 0.934, 10.167], [8.799, 6.188, 15.922], [5.002, 4.252, 9.506], [3.613, 2.255, 6.056], [4.695, 6.821, 9.647], [7.337, 8.03, 12.673], [2.127, 9.638, 21.868], [9.133, 7.966, 22.999], [0.394, 5.53, 21.39], [0.434, 6.178, 19.472], [9.114, 2.631, 20.822], [8.795, 1.163, 15.89], [9.142, 4.54, 21.896], [4.259, 5.598, 17.363], [5.814, 7.82, 19.243], [7.383, 6.721, 23.126], [0.848, 3.815, 16.518], [7.308, 1.069, 20.635], [5.631, 1.574, 22.573], [3.689, 3.859, 16.169], [5.641, 7.114, 17.361], [4.001, 1.259, 16.828], [3.939, 6.219, 19.346], [5.82, 9.728, 17.835], [3.874, 0.239, 22.406], [7.375, 0.238, 22.417], [5.63, 7.975, 22.992], [2.965, 8.451, 17.147], [3.916, 3.605, 20.465], [2.058, 1.712, 14.67], [2.136, 2.937, 18.65], [3.885, 9.161, 23.709], [7.349, 6.342, 19.526], [9.133, 1.57, 22.589], [0.11, 0.207, 18.552], [2.078, 2.119, 16.785], [4.002, 0.141, 18.626], [3.893, 5.533, 21.389], [5.536, 4.289, 17.987], [2.132, 1.574, 22.571], [7.401, 3.589, 20.372], [2.122, 7.068, 21.192], [5.475, 2.661, 16.921], [3.739, 1.026, 20.501], [9.135, 1.549, 19.039], [3.906, 8.794, 19.503], [2.143, 2.652, 20.721], [5.644, 4.547, 21.886], [7.895, 7.491, 15.51], [0.372, 0.236, 22.416], [5.624, 7.067, 21.186], [3.883, 6.719, 23.129], [2.151, 5.942, 17.58], [0.379, 9.156, 23.717], [8.745, 10.063, 17.336], [7.388, 0.467, 18.689], [7.372, 9.159, 23.717], [2.065, 0.399, 18.193], [2.142, 4.544, 21.887], [0.384, 6.716, 23.136], [5.581, 1.62, 18.864], [7.398, 5.531, 21.388], [0.314, 3.653, 20.274], [7.408, 1.874, 17.083], [1.952, 4.284, 13.972], [5.632, 9.639, 21.857], [7.212, 4.1, 13.954], [7.618, 8.901, 19.391], [0.72, 2.642, 13.575], [9.118, 7.43, 19.159], [5.644, 2.662, 20.804], [2.129, 7.97, 22.997], [2.473, 9.086, 14.508], [6.01, 2.659, 14.957], [0.547, 1.001, 20.517], [9.136, 7.063, 21.191], [9.127, 9.634, 21.871], [2.202, 7.543, 18.973], [2.416, 0.136, 13.39], [4.751, 7.904, 12.24], [4.853, 6.762, 13.824], [6.254, 1.109, 13.731], [0.891, 4.499, 18.412], [9.387, 2.463, 14.458], [4.955, 8.532, 15.112], [0.362, 8.711, 18.953], [0.188, 1.161, 16.717], [7.339, 10.476, 14.988], [4.001, 3.429, 14.117], [10.251, 6.186, 15.167], [3.371, 6.62, 15.293], [1.515, 5.398, 15.52], [9.167, 6.41, 17.486], [5.435, 4.928, 13.745], [3.14, 8.321, 11.159], [6.665, 8.865, 16.08]]}, "structure_after_r2SCAN": {"cell_angstrom": [10.5, 10.5, 29.0], "elements": "Si O Si O O O O Si Si Si O Si Si O O O O O Si O O O Si Si O O Si O O Si Si O Si O O O O O Si O O Si O O O O O Si Si O O O O Si Si O O O O O O Si Si O O O O Si O Si O O O Hf Hf O Hf Hf O Hf Hf O O O O O O O O O Hf Hf Hf O O O O O O O Hf Hf Hf Hf O O O O Hf O O O Hf O O Hf O O O O O Hf O O O O O Hf O O O O Hf O Hf Hf Hf Hf O O O O O Hf Mg O Mg Mg Mg O O O O O Mg O O Zr O O Mg Zr", "tags": "111110010000110110011101010101100001001110000101001011000001110010111011222111211211211111222111121211121212111112122212112122121112111112111221111111111111111111", "positions_angstrom": [[6.365, 6.923, 9.801], [8.319, 4.803, 15.608], [1.595, 4.273, 10.796], [4.659, 1.771, 12.952], [7.561, 0.783, 10.249], [4.228, 0.771, 6.23], [3.615, 0.023, 8.584], [0.262, 6.793, 10.37], [8.544, 1.323, 6.346], [1.654, 8.799, 6.85], [7.317, 7.693, 6.327], [6.32, 3.353, 6.382], [8.178, 6.691, 11.962], [7.304, 3.282, 10.124], [10.498, 6.438, 8.771], [6.949, 6.092, 11.046], [9.349, 7.306, 11.038], [3.289, 8.769, 6.681], [4.272, 9.977, 7.199], [6.493, 8.503, 10.238], [0.665, 0.687, 12.565], [8.548, 5.498, 12.944], [1.027, 1.058, 6.061], [5.873, 2.907, 9.45], [3.034, 5.487, 8.247], [5.073, 1.736, 10.301], [7.544, 6.204, 6.969], [1.521, 7.702, 10.7], [8.376, 9.32, 8.21], [4.708, 0.843, 11.639], [8.057, 2.17, 11.023], [3.107, 3.1, 7.356], [0.102, 6.146, 7.191], [7.594, 2.522, 5.797], [7.888, 10.376, 5.93], [9.682, 2.209, 10.992], [9.104, 5.886, 6.662], [1.35, 9.315, 8.392], [3.707, 8.235, 15.534], [9.856, 10.367, 10.07], [0.424, 5.322, 11.087], [2.081, 4.222, 7.891], [1.308, 1.248, 7.666], [0.946, 4.78, 6.884], [2.177, 1.953, 5.283], [1.557, 3.04, 11.787], [8.712, 1.345, 7.99], [6.18, 8.714, 11.844], [7.343, 9.203, 6.93], [6.665, 4.953, 6.389], [6.019, 10.319, 12.13], [1.139, 9.95, 5.803], [3.498, 10.271, 11.622], [3.931, 5.402, 9.581], [8.544, 0.18, 9.114], [5.803, 9.532, 7.322], [6.145, 2.661, 7.86], [0.892, 7.412, 6.541], [7.179, 6.339, 8.548], [7.555, 2.35, 12.543], [1.459, 3.702, 9.278], [0.226, 0.916, 10.999], [2.012, 0.276, 8.778], [4.918, 3.121, 5.545], [3.022, 5.107, 10.881], [10.025, 1.533, 5.701], [1.632, 0.922, 10.177], [9.208, 6.137, 15.815], [5.031, 4.262, 9.502], [3.613, 2.255, 6.056], [4.725, 6.816, 9.67], [7.396, 7.997, 12.688], [2.538, 9.477, 21.781], [9.544, 7.806, 22.911], [0.805, 5.369, 21.303], [0.828, 6.021, 19.386], [9.527, 2.468, 20.743], [9.123, 1.071, 15.804], [9.554, 4.38, 21.808], [4.681, 5.478, 17.294], [6.23, 7.678, 19.162], [7.795, 6.561, 23.039], [1.248, 3.699, 16.399], [7.707, 0.916, 20.554], [6.042, 1.414, 22.486], [4.078, 3.751, 16.127], [6.056, 6.989, 17.28], [4.372, 1.125, 16.74], [4.345, 6.071, 19.264], [6.204, 9.589, 17.77], [4.285, 0.078, 22.318], [7.786, 0.078, 22.33], [6.042, 7.814, 22.905], [3.373, 8.376, 17.122], [4.325, 3.44, 20.392], [2.29, 1.553, 14.614], [2.523, 2.797, 18.562], [4.297, 9.0, 23.621], [7.768, 6.199, 19.44], [9.545, 1.41, 22.501], [0.497, 0.061, 18.463], [2.445, 1.97, 16.699], [4.373, -0.026, 18.529], [4.305, 5.372, 21.301], [5.931, 4.168, 17.95], [2.544, 1.414, 22.483], [7.815, 3.432, 20.291], [2.533, 6.907, 21.104], [5.833, 2.549, 16.881], [4.125, 0.855, 20.411], [9.52, 1.39, 18.952], [4.312, 8.648, 19.453], [2.558, 2.492, 20.637], [6.055, 4.386, 21.798], [8.311, 7.433, 15.372], [0.784, 0.076, 22.328], [6.035, 6.906, 21.099], [4.294, 6.559, 23.042], [2.549, 5.83, 17.504], [0.79, 8.996, 23.63], [9.047, 9.924, 17.187], [7.759, 0.335, 18.606], [7.784, 8.999, 23.63], [2.435, 0.269, 18.109], [2.554, 4.384, 21.8], [0.795, 6.555, 23.048], [5.955, 1.475, 18.792], [7.81, 5.37, 21.301], [0.723, 3.49, 20.199], [7.77, 1.76, 17.026], [2.368, 4.193, 13.936], [6.044, 9.479, 21.769], [7.571, 4.04, 13.94], [8.035, 8.768, 19.302], [0.992, 2.631, 13.628], [9.528, 7.298, 19.084], [6.06, 2.508, 20.728], [2.541, 7.809, 22.91], [2.746, 8.966, 14.515], [6.374, 2.607, 14.938], [0.938, 0.841, 20.43], [9.548, 6.903, 21.103], [9.538, 9.473, 21.784], [2.604, 7.408, 18.906], [2.44, -0.029, 13.382], [4.835, 7.895, 12.232], [5.213, 6.732, 13.772], [6.508, 1.076, 13.688], [1.284, 4.352, 18.314], [9.629, 2.479, 14.438], [5.311, 8.506, 15.083], [0.758, 8.576, 18.872], [0.521, 1.046, 16.65], [7.672, 10.424, 14.874], [4.384, 3.446, 14.075], [10.656, 6.087, 15.052], [3.759, 6.559, 15.246], [1.926, 5.334, 15.46], [9.593, 6.38, 17.369], [5.796, 4.904, 13.752], [3.24, 8.33, 11.131], [7.094, 8.802, 15.989]]}, "run_times": ["melt and quench of 2 cells with the learned potential PET-MAD, 64 runs (162 atoms): 2,016 to 4,498 s each on 4 vCPUs (AMD EPYC, Intel Xeon).", "r²SCAN relaxation, 128 runs (162 atoms): 100 to 1,011 s each on 16 vCPUs (AMD EPYC, Intel Xeon).", "HSE06 single point, 4 runs (162 atoms): 415 to 846 s each on 16 vCPUs (AMD EPYC, Intel Xeon)."]}